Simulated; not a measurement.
{"formula": "Cs3Ge2Br7", "space_group": "I4/mmm", "property": "band gap under pressure", "method": {"name": "r²SCAN+rVV10, from cells of slightly less and more volume with the shape and atoms relaxed, at 0 K", "program": "dft", "known_error": "In our tests of r²SCAN on nine mostly stiff crystals without moments, the gap's dE/d ln V was on average 1.0 eV from the measured one and its dE/dP 7 meV per GPa, though a soft crystal's error per GPa can be many times that."}, "caution": "Some of these results are doubtful; see the notes after them.", "values": {"gap_slope_with_pressure_meV_per_GPa": -146, "gap_slope_with_log_volume_eV": 3.21, "least_direct_gap_slope_with_log_volume_eV": 3.21, "hydrostatic_bulk_modulus_GPa": 22.0}, "structure": {"cell": {"a": 5.484, "c": 28.688}, "sites": [["Cs", "2a", 0, 0, 0], ["Cs", "4e", 0, 0, 0.1813], ["Ge", "4e", 0, 0, 0.4019], ["Br", "2b", 0, 0, 0.5], ["Br", "4e", 0, 0, 0.3061], ["Br", "8g", 0, 0.5, 0.0951]], "relaxed_in": "r²SCAN+rVV10", "starting_structure": "a calculated one from the Alexandria database"}, "ground_state": {"method": "r²SCAN+rVV10", "program": "dft", "energy_above_hull_meV_per_atom": 9, "band_gap_eV": 1.08, "magnetic_order": "none"}, "notes_on_the_results": {"notes": ["With 2% less and more volume (steps of 0.02 in ln V), and the shape and atoms relaxed, the pressure changes by +0.46 and −0.41 GPa, which is a bulk modulus of 22.0 GPa. Each 1% of volume changes a by 0.31% and c by 0.38%.", "The r²SCAN+rVV10 gap changes by −65 meV when squeezed and by +63 meV when stretched, so dE/d ln V is 3.21 eV and dE/dP is −146.2 meV per GPa.", "The gap stays direct, so the least direct gap has nearly the same slope.", "Its elastic constants didn't settle whether the structure is mechanically stable, and these results are for it with its symmetry kept.", "The remaining notes are on the crystal's structure and ground state.", "At its size, the gap in r²SCAN+rVV10 is typically 20 to 40% too narrow, by our tests, and can be under half the real one."]}, "run_times": {"this_property": ["r²SCAN+rVV10 relaxation in a fixed cell, 5 runs (12 atoms, 100 k-points): from 7 s (2 steps) to 22 s (4 steps) on 16 vCPUs, summing to 69 s.", "r²SCAN+rVV10 single point with band energies, 3 runs (12 atoms, 25 k-points, bands at 29 k-points): 8 to 12 s each on 16 vCPUs (Intel Xeon), summing to 28 s.", "Together these used 26 vCPU-minutes."]}}